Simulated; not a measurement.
{"molecule": "TaCl3(OiPr)", "what": "How trichloro(isopropoxo)tantalum ionises, takes up an electron and breaks into ions, in the gas", "formula": "C3H7Cl3OTa", "ligands": {"OiPr": "isopropoxo"}, "about": "Each species is calculated as one molecule in vacuum, in its lowest form found. Molecules are chosen to fill series, and some have never been made.", "series": ["The ions of MCl3(OiPr), in the gas", "The ions of TaCl3X, in the gas", "The ions of TaCl3(OiPr)ₙ, in the gas", "Ions by the loss of Cl from MCl3(OiPr), in the gas", "Ions by the loss of Cl from TaCl3X, in the gas", "Ions by the loss of Cl from TaCl3(OiPr)ₙ, in the gas", "Ions by the loss of OiPr from MCl3(OiPr), in the gas", "Ions by the loss of X from TaCl3X, in the gas"], "method": {"program": "PySCF 2.15.1, with density fitting. Our own code converges most of its orbitals, by direct minimisation, moves the atoms, and does some of its sums in a faster order.", "structures": "Relaxed in ωB97X-D3(BJ) and def2-TZVP (def2-SVP on C and H past 12 atoms), with core potentials beyond Kr, and with diffuse s and p functions for an anion. Differences of its forces gave the harmonic vibrations. Hirshfeld's charges and spins rest on spherical, spin-restricted Hartree–Fock atoms in their ground configurations, with fractional fillings.", "search": "A neutral's shapes, conformers and spins were searched with the learned potential OrbMol-v2, and then with DFT. Each ion was relaxed in its likely spins, first in def2-SVP, from the neutral's structure, from forms that the potential proposed and, with up to 8 atoms, from stretched and bent ones. It's the lowest form that any start reached, even if its bonds changed. Other isomers weren't searched for, and may lie lower.", "energies": "Differences of single points on those structures, with all electrons and scalar relativity (X2C), in x2c-TZVPPall with diffuse s, p and d functions (on H, x2c-TZVPall with a diffuse s). Each electronic state is the lowest found in ωB97X-D3(BJ), and the other methods start from it. Open shells are unrestricted, and so is a singlet where that was found to lower it. The main method is ωB97M-V, whose VV10 term is added after convergence, and B2GP-PLYP is a double hybrid. Each species has the spin that is lowest in ωB97M-V, unless all three other functionals put another lower. PBE0, and r²SCAN more so, tend to spread a hole or an extra electron too widely, which makes such ions too stable. An anion counts only if it holds its electron, in ωB97M-V and at its own structure, since the energy of one that doesn't depends on the basis.", "shared_terms": "Every method's value includes the same spin–orbit shift, from two-component X2C with Boettger's screening, in a split-valence basis, with 30% exact and 70% non-collinear Slater exchange, whose spin part is scaled where a transition metal's spin would otherwise change. In tests that scaling itself lowered a state by up to 0.14 eV (2% of an ionisation energy), and which states had it isn't recorded. The shift can also miss much of a degenerate level's lowering, which matters most in small radicals of heavy metals. Adiabatic values and thresholds are for 0 K, with the same unscaled zero-point energies. Vertical ones have none. An affinity is positive where the anion lies below the neutral.", "neutrals_whose_search_was_refined_in_PBE0-D3(BJ)_in_dft": ["TaCl3(OiPr)", "TaCl3", "OiPr"]}, "checks_against_measurements": ["On 24 measured vertical ionisation energies of transition metals' compounds (d⁰ and d¹⁰ halides and oxides, metallocenes and two carbonyls), ωB97M-V is off by a mean of 0.22 eV (2.3%), which passes the limit of 5% that was set beforehand, as do its trends. It had no case like this one, so this counts as unchecked.", "On 23 measured adiabatic ionisation energies of transition metals' compounds (small oxides, carbonyls, Cp compounds and three monofluorides), ωB97M-V is off by a mean of 0.22 eV (2.9%), which passes the limit of 5% that was set beforehand, as do its trends. It had no case like this one, so this counts as unchecked.", "On 36 measured adiabatic electron affinities of transition metals' compounds (mostly oxides and carbonyls, with only two halides), ωB97M-V is off by a mean of 0.20 eV (9.8%), which passes the limit of 12% that was set beforehand, as do its trends. It had no case like this one, so this counts as unchecked.", "On 14 measured vertical detachment energies (two thirds of them of metal halides' closed-shell anions), ωB97M-V is off by a mean of 0.13 eV (2.7%), but that is too few to judge. It gave no value for 1 more. Its mean signed error is -2.0%, and its largest is 0.22 eV. Its differences between related molecules are 17% off, and 5 of the 5 that are clearly not zero have the right sign. The other methods' mean errors are PBE0-D3(BJ) 11.1% on 14, r²SCAN-D4 15.0% on 14, B2GP-PLYP-D3(BJ) 5.4% on 14, CCSD(T) 1.2% on 14.", "On 16 measured thresholds of dissociative ionisation (of halomethanes, three hydrides and three carbonyls), ωB97M-V is off by a mean of 0.25 eV (2.1%), which passes the limit of 3% that was set beforehand, as do its trends. It had no case like this one, so this counts as unchecked.", "Vertical affinities and the other thresholds have no check of their own."], "check_of_the_search": "120 of these molecules, of up to 25 atoms, were drawn at random and calculated again from other starts, with twice the search. Of 63 main-group ones, 59 kept their ionisation energies and adiabatic affinity within 0.05 eV (about 0.5% of an ionisation energy), and in 1 a value changed by over 0.2 eV or only one search found the ion. Of 57 with a transition metal, 54 kept their ionisation energies and adiabatic affinity within 0.05 eV (about 0.5% of an ionisation energy), and in none a value changed by over 0.2 eV or only one search found the ion.", "check_in_a_second_code": "Psi4 1.11 repeated ωB97M-V's single points for 56 small molecules drawn at random, from its own first guess and with no search for the electronic state. Of 99 adiabatic ionisation energies and affinities, 88 agree within 0.02 eV (about 0.2% of an ionisation energy, or 1% of an affinity), and 9 differ by over 0.1 eV. In 8 of those Psi4's total energies are the higher, as they would be if it stopped in a higher state. The median difference is 0.3 meV. ", "doubts": ["Some of these results are doubtful; see the notes after them."], "ionisation": {"vertical_ionisation_energy": {"eV": {"ωB97M-V": 7.2, "PBE0-D3(BJ)": 7.07, "r²SCAN-D4": 6.95, "B2GP-PLYP-D3(BJ)": 6.91}, "agreement": "They agree on its sign, and span 0.29 eV (4% of ωB97M-V's).", "of_which_eV": {"spin–orbit": 0.03}}, "adiabatic_ionisation_energy": {"eV": {"ωB97M-V": 6.34, "PBE0-D3(BJ)": 6.22, "r²SCAN-D4": 6.14, "B2GP-PLYP-D3(BJ)": 6.1}, "agreement": "They agree on its sign, and span 0.24 eV (4% of ωB97M-V's).", "of_which_eV": {"zero-point": 0.02, "spin–orbit": 0.01}}, "the_ion's_relaxation_from_the_neutral's_structure_in_ωB97M-V_eV": -0.86, "the_orbital_that_is_emptied_in_ωB97M-V": {"percent_on": {"Ta 5d": 66, "Cl 3p": 18, "Ta 6s": 7, "beyond the free atoms' filled and partly filled shells": 6}, "rms_radius_Å": 1.6, "without_that_electron_it_is_a": "singlet"}}, "attachment": {"vertical_electron_affinity": {"eV": {"ωB97M-V": 0.83, "PBE0-D3(BJ)": 0.78, "r²SCAN-D4": 0.67, "B2GP-PLYP-D3(BJ)": 0.65}, "agreement": "They agree on its sign, and span 0.18 eV (22% of ωB97M-V's).", "of_which_eV": {"spin–orbit": 0.03}}, "adiabatic_electron_affinity": {"eV": {"ωB97M-V": 1.58, "PBE0-D3(BJ)": 1.35, "r²SCAN-D4": 1.36, "B2GP-PLYP-D3(BJ)": 1.43}, "agreement": "They agree on its sign, and span 0.23 eV (15% of ωB97M-V's).", "of_which_eV": {"zero-point": 0.02, "spin–orbit": 0.04}}, "anion's_vertical_detachment_energy": {"eV": {"ωB97M-V": 2.44, "PBE0-D3(BJ)": 2.2, "r²SCAN-D4": 2.16, "B2GP-PLYP-D3(BJ)": 2.22}, "agreement": "They agree on its sign, and span 0.28 eV (11% of ωB97M-V's).", "of_which_eV": {"spin–orbit": 0.08}}, "the_ion's_relaxation_from_the_neutral's_structure_in_ωB97M-V_eV": -0.72, "the_extra_electron's_orbital_in_the_relaxed_anion_in_ωB97M-V": {"percent_on": {"Ta 5d": 71, "Ta 6s": 27}, "rms_radius_Å": 1.6, "note": "One of the two states is a broken-symmetry singlet, which can make this orbital too local.", "without_that_electron_it_is_a": "doublet"}}, "breaking": {"a_threshold_is": "The least energy that an electron has to bring, for two parts at rest in their lowest forms. An ion can appear later than that, since no barrier or rate of breaking is calculated, and attachment happens only at the molecule's resonances, which aren't calculated either. A negative threshold means that the step gives out energy. To break a bond into neutrals or an ion pair, an electron usually has to excite the molecule first, which can take several eV more than the energy given. Only the breaks that are listed were calculated, and another, such as one within a ligand or the loss of H2 or HX, may need less.", "breaks": [{"parts": [{"species": "TaCl2(OiPr)", "name": "dichloro(isopropoxo)tantalum", "spins": {"TaCl2(OiPr)": "singlet", "TaCl2(OiPr)⁺": "doublet", "TaCl2(OiPr)⁻": "doublet"}, "in_ωB97M-V_eV": {"adiabatic ionisation energy": 6.81, "adiabatic electron affinity": 0.72}}, {"species": "Cl", "name": "chlorine atom", "spins": {"Cl": "doublet", "Cl⁺": "triplet", "Cl⁻": "singlet"}, "in_ωB97M-V_eV": {"adiabatic ionisation energy": 12.99, "adiabatic electron affinity": 3.59}}], "thresholds": [{"bond dissociation energy at 0 K": "TaCl3(OiPr) → TaCl2(OiPr) + Cl", "eV": {"ωB97M-V": 4.24, "PBE0-D3(BJ)": 4.37, "r²SCAN-D4": 4.43, "B2GP-PLYP-D3(BJ)": 4.34}, "agreement": "They agree on its sign, and span 0.19 eV (4% of ωB97M-V's).", "of_which_eV": {"zero-point": -0.04, "spin–orbit": -0.12}}, {"dissociative ionisation": "e⁻ + TaCl3(OiPr) → TaCl2(OiPr)⁺ + Cl + 2 e⁻", "eV": {"ωB97M-V": 11.05, "PBE0-D3(BJ)": 11.0, "r²SCAN-D4": 11.01, "B2GP-PLYP-D3(BJ)": 10.94}, "agreement": "They agree on its sign, and span 0.11 eV (1% of ωB97M-V's).", "of_which_eV": {"zero-point": -0.03, "spin–orbit": -0.02}, "dissociation_energy_of_TaCl3(OiPr)⁺_into_these_in_ωB97M-V_eV": 4.71}, {"dissociative ionisation": "e⁻ + TaCl3(OiPr) → TaCl2(OiPr) + Cl⁺ + 2 e⁻", "eV": {"ωB97M-V": 17.22, "PBE0-D3(BJ)": 17.34, "r²SCAN-D4": 17.46, "B2GP-PLYP-D3(BJ)": 17.22}, "agreement": "They agree on its sign, and span 0.24 eV (1% of ωB97M-V's).", "of_which_eV": {"zero-point": -0.04, "spin–orbit": -0.09}, "dissociation_energy_of_TaCl3(OiPr)⁺_into_these_in_ωB97M-V_eV": 10.88}, {"dissociative attachment": "e⁻ + TaCl3(OiPr) → TaCl2(OiPr)⁻ + Cl", "eV": {"ωB97M-V": 3.51, "PBE0-D3(BJ)": 3.66, "r²SCAN-D4": 3.75, "B2GP-PLYP-D3(BJ)": 3.58}, "agreement": "They agree on its sign, and span 0.24 eV (7% of ωB97M-V's).", "of_which_eV": {"zero-point": -0.07, "spin–orbit": -0.07}, "dissociation_energy_of_TaCl3(OiPr)⁻_into_these_in_ωB97M-V_eV": 5.1}, {"dissociative attachment": "e⁻ + TaCl3(OiPr) → TaCl2(OiPr) + Cl⁻", "eV": {"ωB97M-V": 0.65, "PBE0-D3(BJ)": 0.85, "r²SCAN-D4": 0.86, "B2GP-PLYP-D3(BJ)": 0.83}, "agreement": "They agree on its sign, and span 0.21 eV (32% of ωB97M-V's).", "of_which_eV": {"zero-point": -0.04, "spin–orbit": -0.08}, "dissociation_energy_of_TaCl3(OiPr)⁻_into_these_in_ωB97M-V_eV": 2.23}, {"ion pair": "e⁻ + TaCl3(OiPr) → TaCl2(OiPr)⁺ + Cl⁻ + e⁻", "eV": {"ωB97M-V": 7.46, "PBE0-D3(BJ)": 7.48, "r²SCAN-D4": 7.44, "B2GP-PLYP-D3(BJ)": 7.43}, "agreement": "They agree on its sign, and span 0.05 eV (1% of ωB97M-V's).", "of_which_eV": {"zero-point": -0.03, "spin–orbit": 0.02}}]}, {"parts": [{"species": "TaCl3", "name": "tantalum trichloride", "spins": {"TaCl3": "singlet", "TaCl3⁺": "doublet", "TaCl3⁻": "quartet"}, "in_ωB97M-V_eV": {"adiabatic ionisation energy": 7.69, "adiabatic electron affinity": 1.27}}, {"species": "OiPr", "name": "isopropoxyl radical", "spins": {"OiPr": "doublet", "OiPr⁺": "singlet", "OiPr⁻": "singlet"}, "in_ωB97M-V_eV": {"adiabatic ionisation energy, to OiPr⁺ (rearranged)": 5.56, "adiabatic electron affinity": 1.72}, "notes": ["OiPr⁺ has 1 stretched or broken C–H bond (1.89 Å) and 1 new O–H contact at a bonding distance (0.98 Å).", "In the search's def2-SVP, the lowest form with the neutral's bonds is a triplet 4.2 eV higher, which may not be a minimum."]}], "thresholds": [{"bond dissociation energy at 0 K": "TaCl3(OiPr) → TaCl3 + OiPr", "eV": {"ωB97M-V": 4.54, "PBE0-D3(BJ)": 4.58, "r²SCAN-D4": 4.57, "B2GP-PLYP-D3(BJ)": 4.8}, "agreement": "They agree on its sign, and span 0.26 eV (6% of ωB97M-V's).", "of_which_eV": {"zero-point": -0.11, "spin–orbit": -0.11}}, {"dissociative ionisation": "e⁻ + TaCl3(OiPr) → TaCl3⁺ + OiPr + 2 e⁻", "eV": {"ωB97M-V": 12.24, "PBE0-D3(BJ)": 12.09, "r²SCAN-D4": 12.06, "B2GP-PLYP-D3(BJ)": 12.3}, "agreement": "They agree on its sign, and span 0.24 eV (2% of ωB97M-V's).", "of_which_eV": {"zero-point": -0.1, "spin–orbit": 0.05}, "dissociation_energy_of_TaCl3(OiPr)⁺_into_these_in_ωB97M-V_eV": 5.9}, {"dissociative ionisation": "e⁻ + TaCl3(OiPr) → TaCl3 + OiPr⁺ (rearranged) + 2 e⁻", "eV": {"ωB97M-V": 10.11, "PBE0-D3(BJ)": 10.23, "r²SCAN-D4": 10.25, "B2GP-PLYP-D3(BJ)": 10.39}, "agreement": "They agree on its sign, and span 0.28 eV (3% of ωB97M-V's).", "of_which_eV": {"zero-point": -0.06, "spin–orbit": -0.11}, "dissociation_energy_of_TaCl3(OiPr)⁺_into_these_in_ωB97M-V_eV": 3.77}, {"dissociative attachment": "e⁻ + TaCl3(OiPr) → TaCl3⁻ + OiPr", "eV": {"ωB97M-V": 3.27, "PBE0-D3(BJ)": 3.16, "r²SCAN-D4": 3.29, "B2GP-PLYP-D3(BJ)": 3.56}, "agreement": "They agree on its sign, and span 0.40 eV (12% of ωB97M-V's).", "of_which_eV": {"zero-point": -0.13, "spin–orbit": 0.06}, "dissociation_energy_of_TaCl3(OiPr)⁻_into_these_in_ωB97M-V_eV": 4.86}, {"dissociative attachment": "e⁻ + TaCl3(OiPr) → TaCl3 + OiPr⁻", "eV": {"ωB97M-V": 2.82, "PBE0-D3(BJ)": 2.95, "r²SCAN-D4": 2.9, "B2GP-PLYP-D3(BJ)": 3.02}, "agreement": "They agree on its sign, and span 0.20 eV (7% of ωB97M-V's).", "of_which_eV": {"zero-point": -0.16, "spin–orbit": -0.11}, "dissociation_energy_of_TaCl3(OiPr)⁻_into_these_in_ωB97M-V_eV": 4.4}, {"ion pair": "e⁻ + TaCl3(OiPr) → TaCl3⁻ + OiPr⁺ (rearranged) + e⁻", "eV": {"ωB97M-V": 8.84, "PBE0-D3(BJ)": 8.81, "r²SCAN-D4": 8.97, "B2GP-PLYP-D3(BJ)": 9.15}, "agreement": "They agree on its sign, and span 0.34 eV (4% of ωB97M-V's).", "of_which_eV": {"zero-point": -0.08, "spin–orbit": 0.06}}]}], "notes": ["In ωB97M-V the lowest dissociative ionisation here is e⁻ + TaCl3(OiPr) → TaCl3 + OiPr⁺ (rearranged) + 2 e⁻, at 10.11 eV. It's the lowest in the other methods too.", "Of the thresholds given, the lowest whose ion keeps its own bonds is e⁻ + TaCl3(OiPr) → TaCl2(OiPr)⁺ + Cl + 2 e⁻, at 11.05 eV.", "In ωB97M-V the lowest dissociative attachment here is e⁻ + TaCl3(OiPr) → TaCl2(OiPr) + Cl⁻, at 0.65 eV. It's the lowest in the other methods too."]}, "structures": [{"species": "TaCl3(OiPr)", "spin": "doublet", "⟨S²⟩_in_ωB97M-V": 0.75, "in_ωB97X-D3(BJ)": {"parts": [{"part": "Ta", "count": 1, "Hirshfeld_charge_e": 0.58, "Hirshfeld_spin": 0.79}, {"part": "Cl", "count": 3, "distances_Å": {"Ta–Cl": 2.302}, "Hirshfeld_charge_e": -0.18, "Hirshfeld_spin": 0.05}, {"part": "OiPr", "count": 1, "distances_Å": {"Ta–O": 1.847}, "Hirshfeld_charge_e": -0.04, "Hirshfeld_spin": 0.04}], "angles_degrees": {"Cl–Ta–Cl": [100, 101, 127], "Cl–Ta–O": [101, 102, 129]}, "zero_point_energy_eV": 2.789, "atoms_Å": "Ta 0.000 0.000 0.000; Cl 0.050 -2.198 0.682; Cl -1.281 1.703 0.864; Cl 2.100 0.660 0.674; C 0.947 0.504 -3.365; C -0.380 -0.196 -3.112; C -0.402 -1.643 -3.582; O -0.675 -0.173 -1.710; H 1.161 0.542 -4.444; H 0.925 1.536 -2.982; H 1.771 -0.037 -2.870; H -1.196 0.366 -3.597; H 0.397 -2.219 -3.088; H -0.245 -1.692 -4.671; H -1.367 -2.113 -3.345"}}, {"species": "TaCl3(OiPr)⁺", "spin": "singlet", "starts_relaxed": {"by the learned potential": 28, "by DFT": 3}, "in_ωB97X-D3(BJ)": {"parts": [{"part": "Ta", "count": 1, "Hirshfeld_charge_e": 0.81}, {"part": "Cl", "count": 3, "distances_Å": {"Ta–Cl": 2.226}, "Hirshfeld_charge_e": 0.0}, {"part": "OiPr", "count": 1, "distances_Å": {"Ta–O": 1.775}, "Hirshfeld_charge_e": 0.17}], "angles_degrees": {"Cl–Ta–Cl": [110, 111], "Cl–Ta–O": [108, 109]}, "zero_point_energy_eV": 2.807, "atoms_Å": "Ta 0.000 0.000 0.000; Cl 0.198 -2.099 0.713; Cl -1.842 0.933 0.834; Cl 1.802 1.179 0.564; C 1.173 0.513 -3.735; C -0.113 -0.122 -3.251; C -0.291 -1.583 -3.605; O -0.124 -0.022 -1.770; H 1.175 0.512 -4.835; H 1.259 1.556 -3.397; H 2.049 -0.059 -3.391; H -0.990 0.473 -3.548; H 0.565 -2.180 -3.254; H -0.348 -1.676 -4.700; H -1.221 -1.989 -3.182"}}, {"species": "TaCl3(OiPr)⁻", "spin": "singlet", "⟨S²⟩_in_ωB97M-V": 0.18, "spins_relaxed": ["singlet", "triplet"], "electronic_energies_of_other_low_spins_over_this_one_eV": {"triplet": {"ωB97M-V": 0.22, "PBE0-D3(BJ)": 0.09, "r²SCAN-D4": 0.16, "B2GP-PLYP-D3(BJ)": 0.21}}, "starts_relaxed": {"by the learned potential": 48, "by DFT": 6}, "in_ωB97X-D3(BJ)": {"parts": [{"part": "Ta", "count": 1, "Hirshfeld_charge_e": 0.21, "Hirshfeld_spin": 0.0}, {"part": "Cl", "count": 1, "distances_Å": {"Ta–Cl": 2.398}, "Hirshfeld_charge_e": -0.31, "Hirshfeld_spin": 0.0}, {"part": "Cl", "count": 1, "distances_Å": {"Ta–Cl": 2.372}, "Hirshfeld_charge_e": -0.32, "Hirshfeld_spin": 0.0}, {"part": "Cl", "count": 1, "distances_Å": {"Ta–Cl": 2.388}, "Hirshfeld_charge_e": -0.33, "Hirshfeld_spin": 0.0}, {"part": "OiPr", "count": 1, "distances_Å": {"Ta–O": 1.873}, "Hirshfeld_charge_e": -0.25, "Hirshfeld_spin": 0.0}], "angles_degrees": {"Cl–Ta–Cl": [88, 90, 178], "Cl–Ta–O": [89, 93, 177]}, "zero_point_energy_eV": 2.77, "atoms_Å": "Ta 0.000 0.000 0.000; Cl 1.722 -1.589 -0.511; Cl -1.689 1.564 0.574; Cl 0.677 -0.128 2.286; C 0.905 0.271 -3.769; C -0.431 -0.195 -3.194; C -0.692 -1.677 -3.455; O -0.456 0.050 -1.816; H 0.933 0.126 -4.863; H 1.060 1.338 -3.547; H 1.726 -0.298 -3.307; H -1.246 0.399 -3.653; H 0.100 -2.281 -2.986; H -0.716 -1.886 -4.538; H -1.656 -1.974 -3.014"}}], "notes_on_the_results": {"doubts": ["In ωB97M-V, TaCl3(OiPr)⁻ is a mixture of spins (⟨S²⟩ is 0.18, against 0.00 for a pure singlet), and no energy is corrected for that.", "In ωB97M-V, TaCl2(OiPr) is a mixture of spins (⟨S²⟩ is 0.25, against 0.00 for a pure singlet), and no energy is corrected for that.", "The methods disagree on the spin of TaCl3: the triplet is lower in PBE0-D3(BJ), by up to 0.03 eV. The relaxed TaCl3 is taken as the singlet in every method.", "In ωB97M-V, TaCl3 is a mixture of spins (⟨S²⟩ is 0.43, against 0.00 for a pure singlet), and no energy is corrected for that.", "The doublet of TaCl3⁻ lies too close to its quartet to be sure of its spin."]}, "run_times": ["ωB97X-D3(BJ) relaxations of a neutral species, with its vibrations, and its single points in four functionals and with spin–orbit coupling, and its ions at that structure, its Hartree–Fock orbitals and its dipole in small fields, in PySCF, 2 runs (14 to 15 atoms): 2,407 to 2,988 s each on 8 vCPUs (AMD EPYC).", "search over the ions' shapes, conformers and spins, with the learned potential OrbMol-v2, 4 runs (4 to 15 atoms): 21 to 100 s each on 4 vCPUs (AMD EPYC).", "ωB97X-D3(BJ) relaxations of a cation, with its vibrations, and its single points in four functionals and with spin–orbit coupling, in PySCF, 2 runs (14 to 15 atoms): 1,092 to 1,254 s each on 8 vCPUs (AMD EPYC).", "ωB97X-D3(BJ) relaxations of an anion, with its vibrations, and its single points in four functionals and with spin–orbit coupling, in PySCF, 2 runs (14 to 15 atoms): 2,635 to 3,762 s each on 8 vCPUs (AMD EPYC).", "search over shapes, conformers and spins, with the learned potential OrbMol-v2 (14 atoms): 56 s on 4 vCPUs (AMD EPYC).", "ωB97X-D3(BJ) relaxations of a neutral species, with its vibrations, and its single points in four functionals and with spin–orbit coupling, and its ions at that structure, its Hartree–Fock orbitals and its dipole in small fields, in PySCF, 3 runs (1 to 11 atoms): 20 to 1,350 s each on 4 vCPUs (AMD EPYC).", "ωB97X-D3(BJ) relaxations of a cation, with its vibrations, and its single points in four functionals and with spin–orbit coupling, in PySCF, 3 runs (1 to 11 atoms): 14 to 685 s each on 4 vCPUs (AMD EPYC, Intel Xeon).", "ωB97X-D3(BJ) relaxations of an anion, with its vibrations, and its single points in four functionals and with spin–orbit coupling, in PySCF, 3 runs (1 to 11 atoms): 13 to 2,117 s each on 4 vCPUs (AMD EPYC, Intel Xeon).", "a repeat of two charges' ωB97M-V single points, for the orbital between them, in PySCF (15 atoms): 148 s on 8 vCPUs (AMD EPYC)."]}